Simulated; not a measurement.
{"formula": "Bi6GeTe10", "space_group": "R-3m", "property": "band gap", "method": {"name": "HSE06, without phonons or spin–orbit coupling, but for the values that name the coupling", "program": "dft", "known_error": "In our tests on 56 compounds of Tl, Pb or Bi, HSE06 without spin–orbit coupling missed the measured gap by 0.5 eV on average, and was usually too wide."}, "notes": ["The change that spin–orbit coupling makes to the gap is from HSE06 made self-consistent with it.", "In our tests on 16 gaps under 4 eV, HSE06 with the coupling was 0.2 eV narrower than measured on average, and it can be 1 eV narrower in an ionic crystal.", "Coordinates of k are in the reciprocal axes of the conventional cell."], "caution": "Some of these results are doubtful; see the notes after them.", "structure": {"cell": {"a": 4.37, "c": 104.721}, "sites": [["Ge", "3a", 0, 0, 0], ["Bi", "6c", 0, 0, 0.2365], ["Bi", "6c", 0, 0, 0.2979], ["Bi", "6c", 0, 0, 0.4693], ["Te", "6c", 0, 0, 0.0519], ["Te", "6c", 0, 0, 0.1164], ["Te", "6c", 0, 0, 0.1809], ["Te", "6c", 0, 0, 0.349], ["Te", "6c", 0, 0, 0.4137]], "relaxed_in": "r²SCAN+rVV10", "starting_structure": "a guess, made by putting other elements into a known structure and scaling its cell"}, "values": {"band_gap_eV": 0.92, "gap_type": "direct", "valence_top_at": "zone-boundary point k = (0, 0, 1.5)", "conduction_bottom_at": "zone-boundary point k = (0, 0, 1.5)", "least_direct_gap_eV": 0.92, "band_gap_with_spin_orbit_eV": 0.0}, "ground_state": {"method": "r²SCAN+rVV10", "program": "dft", "energy_above_hull_meV_per_atom": 7, "band_gap_eV": 0.76, "band_gap_with_spin_orbit_eV": 0.0, "magnetic_order": "none"}, "notes_on_the_results": {"notes": ["With the coupling, any gap is under 0.05 eV."]}, "run_times": {"this_property": ["HSE06 single point with band energies (17 atoms, 49 k-points, bands at 6 k-points): 59 s on 32 vCPUs (AMD EPYC).", "HSE06 single point with band energies (17 atoms, 16 k-points, bands at 5 k-points): 61 s on 16 vCPUs (AMD EPYC).", "HSE06+SOC single point with band energies (17 atoms, 16 k-points, bands at 1 k-point): 20 min on 8 vCPUs (AMD EPYC).", "Together these used 3.4 vCPU-hours."]}}